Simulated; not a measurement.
{"material": "amorphous SiO₂/largely crystalline HfO₂ with an oxide layer of 75% Po and 25% Ta", "family": "dipole layers between amorphous silica and largely crystalline hafnia", "design": {"dopant": "Po", "codopant": "Ta", "share": 25}, "added_cations_1e14_per_cm2": {"Po": 5.44, "Ta": 1.81}, "method": "Learned potentials made this structure. NEP89 quenched the two films, and PET-MAD relaxed them, and then, with every mass set to 25 u, melted the middle of the stack at 5000 K, held it at 3200 K for 4.5 ps, cooled it to 1400 K in 9 ps and then to 100 K, and relaxed it. r²SCAN at 500 eV (PAW, Γ point, dipole correction) then relaxed it for up to 12 steps, towards 0.12 eV/Å. Atoms tagged 0 stayed where the potentials put them, and those tagged 2 moved as one body. The undoped stacks' and crystalline oxides' values were calculated beforehand in the DFT code, with the same PAW files. A threshold shift is the vacuum step of a blank, which is the same stack with a layer of HfO₂, less this stack's.", "check_against_measurements": "This method missed its check: for six elements, differences between mean shifts were 0.32 V off, where 0.25 was allowed and predicting no change gives 0.44. That supports a large change's direction, and not its size. The other quantities are unchecked. No measured shift was compared for Po.", "limits": "There is no silicon channel, gate metal or fixed charge, and the layer was put at the interface by hand. The potentials have no explicit long-range electrostatics. PET-MAD's energies favour large dipoles more than r²SCAN's do, so it probably exaggerates differences between layers. The slab's free faces can set its gap. The melt's height is fixed by an assumed volume for each oxide, which the added thickness mostly repeats.", "note": "This is one small glass. Its step scatters from glass to glass by 0.6 to 1.2 V, depending on the layer, so only the mean of many is a prediction. A state's shares are as the DFT code divides it among the atoms, and another division would give other shares.", "zero_of_the_shifts": "The blank only adds HfO₂ to HfO₂, which should shift nothing, yet its vacuum step lies 0.26 ± 0.05 V from that of the stack with no layer, for an unknown cause. So the zero of these shifts is unsure by about that much, and those from the blank were mostly more negative than the measured ones.", "threshold_shift_of_all_cells_V": {"mean": -0.857, "standard_error": 0.063, "cells": 126, "mean_from_the_stack_with_no_layer": -0.587}, "r2SCAN": {"vacuum_step_hafnia_less_silica_eV": -0.951, "slab_gap_eV": 2.757, "highest_filled_state_shares": {"Si": 0.0, "O": 0.95, "Hf": 0.05, "Po": 0.0, "Ta": 0.0}, "lowest_empty_state_shares": {"Si": 0.02, "O": 0.45, "Hf": 0.03, "Po": 0.49, "Ta": 0.02}, "threshold_shift_V": -0.575, "largest_force_left_eV_per_angstrom": 0.745, "dopants": {"Po": {"effective_coordination_number": 3.45, "oxygen_bond_angstrom": 2.082, "share_of_its_oxygens_on_Si": 0.5, "share_of_its_oxygens_on_Hf": 0.35}, "Ta": {"effective_coordination_number": 5.26, "oxygen_bond_angstrom": 1.945, "share_of_its_oxygens_on_Si": 0.27, "share_of_its_oxygens_on_Hf": 0.64}}, "Si_O_Si_bridges": 38, "oxygens_on_one_Si": 20, "O_O_bonds": 0}, "structure_from_the_learned_potentials": {"cell_angstrom": [10.5, 10.5, 30.0], "elements": "Si Si O O Si O Si O Si Si O O O O O O Si O O Si O O Si O O O O O Si O O O O Si O O Si Si O O Si O Si Si O O Si Si O O O O O O Si O O O O O O O Si O O Si O Si Si O O Si O O O Hf Hf O Hf Hf O Hf Hf O O O O O O Hf O O O O O O O O O Hf Hf O O O Hf Hf O O O Hf O O O O Hf O Hf O O Hf Hf O Hf Hf Hf Hf O O O O O Hf O Hf O O O O O Hf O O O Hf O O Po O Ta O Po O O O O O Po O Ta O Po O O O Po O Po O O", "tags": "1010111100011110001000011011000000011001111000111010100111000110000100011122122211121221221112212221211211121222212111221211212111222211212111221111111111111111111111111", "positions_angstrom": [[1.536, 1.252, 17.784], [3.743, 7.962, 6.427], [8.278, 7.584, 12.62], [6.683, 7.696, 8.322], [10.315, 5.058, 11.19], [1.271, 7.882, 9.717], [10.138, 7.86, 9.82], [2.713, 5.598, 9.495], [7.82, 4.75, 7.48], [2.595, 2.684, 7.756], [5.491, 1.182, 6.593], [3.685, 1.256, 15.739], [7.925, 10.37, 12.417], [5.003, 1.448, 18.485], [4.942, 9.077, 10.81], [7.615, 5.301, 8.998], [2.109, 6.927, 8.736], [10.08, 1.79, 8.592], [6.15, 6.765, 10.748], [6.416, 6.373, 9.206], [4.412, 10.348, 8.555], [3.906, 3.559, 8.075], [4.159, 0.345, 7.019], [9.698, 8.992, 10.921], [1.444, 6.661, 15.42], [9.396, 4.462, 7.316], [5.707, 7.998, 13.122], [4.682, 1.187, 10.922], [6.806, 7.455, 6.71], [1.114, 6.364, 7.604], [6.284, 1.548, 9.09], [2.072, 2.208, 9.192], [2.573, 7.153, 5.575], [4.028, 4.717, 9.196], [5.128, 5.672, 8.543], [0.259, 3.907, 10.105], [8.902, 9.031, 12.39], [6.64, 1.864, 7.524], [7.368, 5.939, 6.454], [0.478, 2.212, 21.001], [9.249, 3.945, 17.354], [9.186, 4.389, 12.13], [0.403, 2.567, 15.286], [9.496, 8.738, 6.782], [3.752, 9.564, 6.127], [1.523, 3.654, 7.083], [5.144, 7.699, 11.638], [0.563, 2.361, 9.752], [4.747, 3.783, 10.348], [0.493, 5.216, 5.387], [6.832, 2.763, 11.415], [6.892, 3.44, 7.247], [2.496, 10.395, 17.714], [9.544, 8.254, 8.343], [1.056, 6.641, 6.012], [3.721, 6.92, 11.76], [9.797, 6.362, 10.347], [0.375, 1.509, 11.141], [3.296, 7.754, 7.991], [2.926, 1.389, 6.866], [8.011, 1.134, 7.127], [8.547, 5.429, 17.508], [3.213, 2.21, 14.53], [10.473, 7.84, 5.83], [5.292, 7.533, 6.094], [9.605, 1.288, 7.098], [10.063, 10.273, 6.717], [4.174, 10.34, 10.172], [0.107, 3.94, 6.379], [7.954, 8.522, 6.24], [10.096, 2.412, 5.99], [5.654, 2.385, 10.406], [0.105, 9.184, 20.769], [2.422, 2.564, 18.082], [1.807, 3.937, 22.796], [8.526, 0.436, 24.178], [6.85, 5.602, 19.414], [4.525, 7.441, 22.603], [3.28, 0.438, 24.188], [5.941, 2.187, 23.077], [3.704, 5.398, 16.909], [1.555, 9.069, 19.158], [10.041, 3.936, 20.517], [9.777, 3.94, 22.592], [8.556, 2.544, 20.357], [9.776, 0.439, 22.596], [4.576, 2.191, 24.554], [1.71, 8.094, 13.38], [4.526, 0.442, 22.6], [0.693, 5.688, 23.078], [7.585, 9.083, 14.791], [1.911, 3.119, 14.908], [5.91, 1.817, 20.852], [9.775, 7.439, 22.593], [1.806, 7.44, 22.798], [5.303, 5.976, 14.971], [9.824, 2.19, 24.552], [7.384, 9.189, 24.602], [7.383, 5.684, 24.607], [7.188, 7.02, 14.226], [5.941, 9.188, 23.08], [0.238, 7.467, 18.784], [8.103, 7.53, 19.14], [2.133, 2.188, 24.613], [9.64, 7.204, 20.474], [9.67, 0.688, 20.454], [4.807, 9.48, 18.707], [2.134, 9.188, 24.612], [2.889, 7.509, 18.534], [3.278, 7.438, 24.19], [7.055, 0.438, 22.786], [4.526, 3.945, 22.602], [1.806, 0.438, 22.8], [6.168, 0.389, 16.223], [0.693, 2.188, 23.081], [3.21, 1.756, 20.542], [4.893, 7.054, 16.693], [0.563, 0.521, 18.929], [9.825, 9.184, 24.552], [8.53, 7.434, 24.179], [7.069, 1.97, 19.105], [7.382, 2.185, 24.601], [4.567, 0.324, 20.429], [4.565, 7.727, 20.252], [0.692, 9.187, 23.081], [8.741, 7.433, 17.238], [7.056, 3.938, 22.787], [0.501, 5.742, 20.945], [8.529, 5.404, 20.506], [9.173, 6.871, 15.1], [7.052, 7.436, 22.794], [3.278, 3.938, 24.189], [9.824, 5.685, 24.549], [8.529, 3.935, 24.177], [5.728, 6.069, 20.943], [4.302, 8.844, 16.093], [4.575, 5.689, 24.564], [5.492, 6.878, 18.599], [2.132, 5.688, 24.609], [3.899, 3.114, 19.379], [10.006, 3.776, 15.918], [5.726, 9.134, 21.006], [4.577, 9.19, 24.558], [5.938, 5.686, 23.085], [2.587, 10.226, 10.597], [7.328, 4.885, 13.947], [1.473, 0.106, 12.256], [10.378, 3.918, 18.524], [0.182, 7.961, 14.896], [6.922, 7.31, 16.406], [6.409, 10.472, 14.099], [10.066, 9.294, 13.529], [10.264, 1.928, 13.959], [2.965, 4.888, 19.603], [5.917, 3.882, 19.052], [4.396, 3.253, 14.05], [8.585, 2.402, 12.5], [8.08, 0.266, 19.367], [4.53, 10.478, 17.067], [8.076, 2.863, 17.562], [6.06, 3.915, 15.114], [10.282, 8.72, 16.537], [2.866, 1.266, 13.218], [7.228, 2.074, 14.144], [2.025, 5.689, 17.991], [1.076, 5.527, 12.129], [2.552, 6.258, 13.342], [0.626, 1.452, 16.462], [2.99, 9.167, 20.535]]}, "structure_after_r2SCAN": {"cell_angstrom": [10.5, 10.5, 30.0], "elements": "Si Si O O Si O Si O Si Si O O O O O O Si O O Si O O Si O O O O O Si O O O O Si O O Si Si O O Si O Si Si O O Si Si O O O O O O Si O O O O O O O Si O O Si O Si Si O O Si O O O Hf Hf O Hf Hf O Hf Hf O O O O O O Hf O O O O O O O O O Hf Hf O O O Hf Hf O O O Hf O O O O Hf O Hf O O Hf Hf O Hf Hf Hf Hf O O O O O Hf O Hf O O O O O Hf O O O Hf O O Po O Ta O Po O O O O O Po O Ta O Po O O O Po O Po O O", "tags": "1010111100011110001000011011000000011001111000111010100111000110000100011122122211121221221112212221211211121222212111221211212111222211212111221111111111111111111111111", "positions_angstrom": [[1.43, 0.856, 17.633], [3.743, 7.962, 6.427], [8.253, 7.478, 12.52], [6.683, 7.696, 8.322], [10.264, 5.032, 11.179], [1.271, 7.857, 9.729], [10.14, 7.825, 9.802], [2.71, 5.59, 9.486], [7.82, 4.75, 7.48], [2.595, 2.684, 7.756], [5.491, 1.182, 6.593], [3.674, 1.106, 15.386], [8.049, 10.278, 12.441], [4.668, 0.799, 18.256], [4.928, 9.084, 10.728], [7.615, 5.301, 8.998], [2.109, 6.927, 8.736], [10.08, 1.79, 8.592], [6.155, 6.767, 10.737], [6.416, 6.373, 9.206], [4.412, 10.348, 8.555], [3.906, 3.559, 8.075], [4.159, 0.345, 7.019], [9.728, 8.958, 10.906], [1.349, 6.126, 15.178], [9.396, 4.462, 7.316], [5.736, 8.084, 13.005], [4.626, 1.185, 10.896], [6.806, 7.455, 6.71], [1.114, 6.364, 7.604], [6.284, 1.548, 9.09], [2.072, 2.208, 9.192], [2.573, 7.153, 5.575], [4.028, 4.717, 9.196], [5.128, 5.672, 8.543], [0.234, 3.902, 10.082], [8.955, 8.896, 12.375], [6.64, 1.864, 7.524], [7.368, 5.939, 6.454], [0.164, 1.382, 20.516], [9.005, 3.422, 16.888], [9.144, 4.315, 12.108], [0.422, 2.229, 15.044], [9.496, 8.738, 6.782], [3.752, 9.564, 6.127], [1.523, 3.654, 7.083], [5.117, 7.726, 11.563], [0.559, 2.37, 9.73], [4.76, 3.782, 10.348], [0.493, 5.216, 5.387], [6.82, 2.656, 11.409], [6.892, 3.44, 7.247], [2.404, 10.028, 17.39], [9.544, 8.254, 8.343], [1.056, 6.641, 6.012], [3.73, 6.914, 11.698], [9.761, 6.336, 10.32], [0.31, 1.479, 11.069], [3.296, 7.754, 7.991], [2.926, 1.389, 6.866], [8.011, 1.134, 7.127], [8.213, 4.872, 17.041], [3.176, 2.141, 14.266], [10.473, 7.84, 5.83], [5.292, 7.533, 6.094], [9.605, 1.288, 7.098], [10.063, 10.273, 6.717], [4.101, 10.335, 10.152], [0.107, 3.94, 6.379], [7.954, 8.522, 6.24], [10.096, 2.412, 5.99], [5.619, 2.355, 10.388], [-0.135, 8.366, 20.174], [2.271, 2.189, 18.092], [1.537, 3.049, 22.294], [8.256, -0.452, 23.676], [6.634, 4.878, 18.968], [4.255, 6.554, 22.1], [3.01, -0.45, 23.685], [5.671, 1.3, 22.575], [3.844, 4.925, 16.478], [1.194, 8.358, 18.477], [9.719, 3.086, 20.018], [9.507, 3.052, 22.09], [8.267, 1.708, 19.738], [9.506, -0.449, 22.094], [4.306, 1.304, 24.052], [1.882, 7.944, 13.531], [4.256, -0.446, 22.098], [0.423, 4.8, 22.576], [7.647, 8.955, 14.829], [1.873, 2.976, 14.806], [5.571, 1.14, 20.406], [9.505, 6.552, 22.09], [1.536, 6.552, 22.295], [4.992, 6.049, 14.646], [9.554, 1.303, 24.05], [7.114, 8.301, 24.099], [7.113, 4.796, 24.104], [7.086, 6.972, 14.066], [5.671, 8.3, 22.578], [-0.037, 6.603, 18.268], [7.879, 6.794, 18.854], [1.863, 1.301, 24.111], [9.475, 6.34, 20.024], [9.357, -0.118, 19.944], [4.665, 8.786, 17.919], [1.864, 8.301, 24.11], [2.668, 6.848, 17.803], [3.008, 6.551, 23.687], [6.785, -0.45, 22.284], [4.256, 3.058, 22.1], [1.536, -0.449, 22.297], [6.127, 0.281, 16.218], [0.423, 1.3, 22.579], [2.943, 0.895, 20.237], [4.661, 7.01, 16.599], [0.36, -0.115, 18.496], [9.555, 8.297, 24.05], [8.26, 6.547, 23.676], [6.82, 1.189, 18.372], [7.112, 1.298, 24.099], [4.228, -0.569, 19.924], [4.132, 6.687, 19.947], [0.422, 8.3, 22.578], [8.613, 6.913, 17.012], [6.786, 3.05, 22.285], [0.295, 4.843, 20.451], [8.275, 4.598, 20.069], [9.142, 6.709, 14.973], [6.782, 6.548, 22.292], [3.008, 3.05, 23.686], [9.554, 4.798, 24.047], [8.259, 3.048, 23.675], [5.457, 5.085, 20.514], [4.234, 8.677, 15.449], [4.305, 4.801, 24.062], [5.278, 6.258, 18.343], [1.862, 4.801, 24.106], [3.958, 2.434, 19.625], [9.805, 3.33, 15.461], [5.306, 8.209, 20.487], [4.307, 8.303, 24.056], [5.668, 4.798, 22.583], [2.533, 10.208, 10.558], [7.101, 4.884, 13.831], [1.356, 0.102, 12.192], [10.126, 3.362, 18.056], [0.287, 7.651, 14.822], [6.739, 6.991, 16.225], [6.575, 10.409, 14.089], [10.136, 8.994, 13.5], [10.492, 1.495, 13.68], [3.146, 4.515, 19.315], [5.766, 3.124, 18.567], [4.314, 3.231, 13.806], [8.547, 2.322, 12.439], [7.838, -0.532, 18.741], [4.317, 10.163, 16.599], [7.899, 2.28, 17.05], [5.723, 4.126, 15.038], [10.602, 8.376, 16.52], [2.786, 1.313, 12.93], [7.367, 1.918, 14.112], [2.157, 4.791, 17.547], [1.014, 5.518, 12.104], [2.632, 6.064, 13.245], [0.63, 1.174, 16.253], [2.716, 8.358, 19.849]]}, "run_times": ["melt and quench of 2 cells with the learned potential PET-MAD, 64 runs (169 atoms): 2,143 to 4,948 s each on 4 vCPUs (AMD EPYC, Intel Xeon).", "r²SCAN relaxation, 128 runs (169 atoms): 543 to 2,041 s each on 16 vCPUs (AMD EPYC, Intel Xeon).", "HSE06 single point, 4 runs (169 atoms): 779 to 1,603 s each on 16 vCPUs (AMD EPYC)."]}